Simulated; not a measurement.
{"formula": "SrEr2S4", "space_group": "Pnma", "property": "infrared spectrum", "method": {"name": "r²SCAN, from the harmonic vibrations at Γ and the Born charges", "program": "our DFT code", "known_error": "In our tests of r²SCAN on 200 measured infrared and Raman lines of 41 crystals, half of the frequencies were within 1.6% and nine in ten within 7%, soft ones worst, but no intensity was compared with a measurement; none of those tests used our PAW files with 4f in the core."}, "notes": ["By symmetry, the optical modes are 14Ag + 7B1g + 14B2g + 7B3g, seen in Raman spectra alone; 13B1u + 6B2u + 13B3u, seen in infrared spectra alone; and 7Au, seen in neither.", "Only a few kinds of bond are examined in naming a mode's motion, so it may also stretch others.", "The lines are at their harmonic, transverse frequencies. Stability away from Γ wasn't calculated. Intensities are areas, averaged over directions and for a mole of the formula as it's written. A relative one has the largest as 100, and is null where symmetry forbids the line. Brackets give the direction of the field that is absorbed. Only the main shares of the kinetic energy are given.", "The remaining notes are on the crystal's structure and ground state.", "Er is calculated as trivalent, with its 4f electrons held in the core, so their moment and levels are left out. Its PAW file is pslibrary's, regenerated with an added f projector that was set by agreement with VASP.", "The gap in r²SCAN is usually too narrow, but the 4f levels that are left out, above all Pr's and Tb's, can really lie inside a wide gap, and make the real one narrower still."], "values": {"infrared_active_lines": 32, "strongest_line_cm-1": 189, "its_intensity_km_per_mol": 1123, "total_intensity_km_per_mol": 3187, "highest_polar_longitudinal_frequency_cm-1": 354, "lines": [{"frequency_cm-1": 43, "symmetry": "Ag", "relative_intensity": null, "raman_active": true, "kinetic_energy": "Er 70%, S 19%"}, {"frequency_cm-1": 44, "symmetry": "B3u (∥ a)", "relative_intensity": 0, "raman_active": false, "kinetic_energy": "Er 71%, S 23%"}, {"frequency_cm-1": 48, "symmetry": "Au", "relative_intensity": null, "raman_active": false, "kinetic_energy": "Er 80%, S 17%"}, {"frequency_cm-1": 51, "symmetry": "Au", "relative_intensity": null, "raman_active": false, "kinetic_energy": "Er 84%"}, {"frequency_cm-1": 53, "symmetry": "B1u (∥ c)", "relative_intensity": 0, "raman_active": false, "kinetic_energy": "Er 66%, Sr 18%, S 16%"}, {"frequency_cm-1": 57, "symmetry": "B1g", "relative_intensity": null, "raman_active": true, "kinetic_energy": "Er 76%"}, {"frequency_cm-1": 58, "symmetry": "B2u (∥ b)", "relative_intensity": 0, "raman_active": false, "kinetic_energy": "Er 88%"}, {"frequency_cm-1": 64, "symmetry": "B3u (∥ a)", "relative_intensity": 0, "raman_active": false, "kinetic_energy": "Er 55%, Sr 28%, S 17%"}, {"frequency_cm-1": 65, "symmetry": "B3g", "relative_intensity": null, "raman_active": true, "kinetic_energy": "Er 91%"}, {"frequency_cm-1": 66, "symmetry": "B2g", "relative_intensity": null, "raman_active": true, "kinetic_energy": "Er 69%, Sr 23%"}, {"frequency_cm-1": 70, "symmetry": "B3g", "relative_intensity": null, "raman_active": true, "kinetic_energy": "Er 81%"}, {"frequency_cm-1": 72, "symmetry": "B1g", "relative_intensity": null, "raman_active": true, "kinetic_energy": "Er 88%"}, {"frequency_cm-1": 74, "symmetry": "B1u (∥ c)", "relative_intensity": 0, "raman_active": false, "kinetic_energy": "Er 65%, Sr 25%"}, {"frequency_cm-1": 79, "symmetry": "B2g", "relative_intensity": null, "raman_active": true, "kinetic_energy": "Er 79%"}, {"frequency_cm-1": 80, "symmetry": "Ag", "relative_intensity": null, "raman_active": true, "kinetic_energy": "Sr 61%, Er 34%"}, {"frequency_cm-1": 83, "symmetry": "Ag", "relative_intensity": null, "raman_active": true, "kinetic_energy": "Sr 46%, Er 44%"}, {"frequency_cm-1": 87, "symmetry": "Au", "relative_intensity": null, "raman_active": false, "kinetic_energy": "Sr 91%"}, {"frequency_cm-1": 88, "symmetry": "B3g", "relative_intensity": null, "raman_active": true, "kinetic_energy": "Sr 88%"}, {"frequency_cm-1": 88, "symmetry": "B1g", "relative_intensity": null, "raman_active": true, "kinetic_energy": "Sr 81%, Er 18%"}, {"frequency_cm-1": 91, "symmetry": "B2u (∥ b)", "relative_intensity": 0, "raman_active": false, "kinetic_energy": "Sr 77%, Er 22%"}, {"frequency_cm-1": 95, "symmetry": "B1u (∥ c)", "relative_intensity": 0, "raman_active": false, "kinetic_energy": "Er 79%, S 17%"}, {"frequency_cm-1": 101, "symmetry": "B2g", "relative_intensity": null, "raman_active": true, "kinetic_energy": "Sr 47%, S 29%, Er 24%"}, {"frequency_cm-1": 101, "symmetry": "B3u (∥ a)", "relative_intensity": 3, "raman_active": false, "kinetic_energy": "Er 48%, Sr 39%"}, {"frequency_cm-1": 106, "symmetry": "Ag", "relative_intensity": null, "raman_active": true, "kinetic_energy": "Er 81%"}, {"frequency_cm-1": 112, "symmetry": "B3u (∥ a)", "relative_intensity": 9, "raman_active": false, "kinetic_energy": "Sr 44%, Er 42%"}, {"frequency_cm-1": 118, "symmetry": "B2g", "relative_intensity": null, "raman_active": true, "kinetic_energy": "Er 51%, S 27%, Sr 22%"}, {"frequency_cm-1": 121, "symmetry": "Ag", "relative_intensity": null, "raman_active": true, "kinetic_energy": "Er 49%, S 32%, Sr 19%"}, {"frequency_cm-1": 123, "symmetry": "B1u (∥ c)", "relative_intensity": 3, "raman_active": false, "kinetic_energy": "Sr 71%, S 17%"}, {"frequency_cm-1": 126, "symmetry": "B2g", "relative_intensity": null, "raman_active": true, "kinetic_energy": "Sr 55%, Er 36%"}, {"frequency_cm-1": 134, "symmetry": "B1u (∥ c)", "relative_intensity": 2, "raman_active": false, "kinetic_energy": "Sr 51%, Er 34%"}, {"frequency_cm-1": 138, "symmetry": "B3u (∥ a)", "relative_intensity": 4, "raman_active": false, "kinetic_energy": "S 49%, Sr 26%, Er 26%"}, {"frequency_cm-1": 138, "symmetry": "B2g", "relative_intensity": null, "raman_active": true, "kinetic_energy": "Er 79%, S 17%"}, {"frequency_cm-1": 141, "symmetry": "B2g", "relative_intensity": null, "raman_active": true, "kinetic_energy": "S 51%, Sr 28%, Er 21%"}, {"frequency_cm-1": 143, "symmetry": "B3u (∥ a)", "relative_intensity": 5, "raman_active": false, "kinetic_energy": "Sr 38%, S 32%, Er 30%"}, {"frequency_cm-1": 145, "symmetry": "B1u (∥ c)", "relative_intensity": 0, "raman_active": false, "kinetic_energy": "S 79%"}, {"frequency_cm-1": 150, "symmetry": "Ag", "relative_intensity": null, "raman_active": true, "kinetic_energy": "S 49%, Er 38%"}, {"frequency_cm-1": 154, "symmetry": "Ag", "relative_intensity": null, "raman_active": true, "kinetic_energy": "Sr 42%, Er 35%, S 23%"}, {"frequency_cm-1": 185, "symmetry": "B1u (∥ c)", "relative_intensity": 59, "raman_active": false, "kinetic_energy": "S 77%, Er 22%", "motion": "stretches Er–S"}, {"frequency_cm-1": 189, "symmetry": "B2u (∥ b)", "relative_intensity": 100, "raman_active": false, "kinetic_energy": "S 77%, Er 16%", "motion": "stretches Er–S"}, {"frequency_cm-1": 189, "symmetry": "B3u (∥ a)", "relative_intensity": 0, "raman_active": false, "kinetic_energy": "S 85%"}, {"frequency_cm-1": 189, "symmetry": "Au", "relative_intensity": null, "raman_active": false, "kinetic_energy": "S 85%", "motion": "stretches Er–S"}, {"frequency_cm-1": 195, "symmetry": "Ag", "relative_intensity": null, "raman_active": true, "kinetic_energy": "S 75%, Er 24%"}, {"frequency_cm-1": 195, "symmetry": "Au", "relative_intensity": null, "raman_active": false, "kinetic_energy": "S 88%", "motion": "stretches Er–S"}, {"frequency_cm-1": 197, "symmetry": "B2u (∥ b)", "relative_intensity": 1, "raman_active": false, "kinetic_energy": "S 91%", "motion": "stretches Er–S"}, {"frequency_cm-1": 198, "symmetry": "B1g", "relative_intensity": null, "raman_active": true, "kinetic_energy": "S 88%", "motion": "stretches Er–S"}, {"frequency_cm-1": 201, "symmetry": "B3g", "relative_intensity": null, "raman_active": true, "kinetic_energy": "S 91%", "motion": "stretches Er–S"}, {"frequency_cm-1": 208, "symmetry": "B3u (∥ a)", "relative_intensity": 44, "raman_active": false, "kinetic_energy": "S 86%", "motion": "stretches Er–S"}, {"frequency_cm-1": 210, "symmetry": "B1u (∥ c)", "relative_intensity": 3, "raman_active": false, "kinetic_energy": "S 82%, Er 18%", "motion": "stretches Er–S"}, {"frequency_cm-1": 215, "symmetry": "B2u (∥ b)", "relative_intensity": 0, "raman_active": false, "kinetic_energy": "S 99%", "motion": "stretches Er–S"}, {"frequency_cm-1": 217, "symmetry": "Au", "relative_intensity": null, "raman_active": false, "kinetic_energy": "S 96%", "motion": "stretches Er–S"}, {"frequency_cm-1": 218, "symmetry": "B3g", "relative_intensity": null, "raman_active": true, "kinetic_energy": "S 93%", "motion": "stretches Er–S"}, {"frequency_cm-1": 219, "symmetry": "B2g", "relative_intensity": null, "raman_active": true, "kinetic_energy": "S 90%", "motion": "stretches Er–S"}, {"frequency_cm-1": 220, "symmetry": "B1g", "relative_intensity": null, "raman_active": true, "kinetic_energy": "S 95%", "motion": "stretches Er–S"}, {"frequency_cm-1": 223, "symmetry": "B2g", "relative_intensity": null, "raman_active": true, "kinetic_energy": "S 86%", "motion": "stretches Er–S"}, {"frequency_cm-1": 224, "symmetry": "B3g", "relative_intensity": null, "raman_active": true, "kinetic_energy": "S 98%", "motion": "stretches Er–S"}, {"frequency_cm-1": 224, "symmetry": "Ag", "relative_intensity": null, "raman_active": true, "kinetic_energy": "S 93%", "motion": "stretches Er–S"}, {"frequency_cm-1": 225, "symmetry": "B1g", "relative_intensity": null, "raman_active": true, "kinetic_energy": "S 99%", "motion": "stretches Er–S"}, {"frequency_cm-1": 226, "symmetry": "B3u (∥ a)", "relative_intensity": 6, "raman_active": false, "kinetic_energy": "S 85%", "motion": "stretches Er–S"}, {"frequency_cm-1": 230, "symmetry": "B2g", "relative_intensity": null, "raman_active": true, "kinetic_energy": "S 97%", "motion": "stretches Er–S"}, {"frequency_cm-1": 231, "symmetry": "Ag", "relative_intensity": null, "raman_active": true, "kinetic_energy": "S 95%", "motion": "stretches Er–S"}, {"frequency_cm-1": 238, "symmetry": "B1g", "relative_intensity": null, "raman_active": true, "kinetic_energy": "S 95%", "motion": "stretches Er–S"}, {"frequency_cm-1": 238, "symmetry": "Au", "relative_intensity": null, "raman_active": false, "kinetic_energy": "S 97%", "motion": "stretches Er–S"}, {"frequency_cm-1": 238, "symmetry": "B3g", "relative_intensity": null, "raman_active": true, "kinetic_energy": "S 96%", "motion": "stretches Er–S"}, {"frequency_cm-1": 239, "symmetry": "B2u (∥ b)", "relative_intensity": 0, "raman_active": false, "kinetic_energy": "S 96%", "motion": "stretches Er–S"}, {"frequency_cm-1": 242, "symmetry": "B1u (∥ c)", "relative_intensity": 25, "raman_active": false, "kinetic_energy": "S 94%", "motion": "stretches Er–S"}, {"frequency_cm-1": 245, "symmetry": "B1u (∥ c)", "relative_intensity": 0, "raman_active": false, "kinetic_energy": "S 90%", "motion": "stretches Er–S"}, {"frequency_cm-1": 256, "symmetry": "Ag", "relative_intensity": null, "raman_active": true, "kinetic_energy": "S 94%", "motion": "stretches Er–S"}, {"frequency_cm-1": 263, "symmetry": "B3u (∥ a)", "relative_intensity": 8, "raman_active": false, "kinetic_energy": "S 97%", "motion": "stretches Er–S"}, {"frequency_cm-1": 264, "symmetry": "B2g", "relative_intensity": null, "raman_active": true, "kinetic_energy": "S 96%", "motion": "stretches Er–S"}, {"frequency_cm-1": 266, "symmetry": "Ag", "relative_intensity": null, "raman_active": true, "kinetic_energy": "S 96%", "motion": "stretches Er–S"}, {"frequency_cm-1": 282, "symmetry": "B3u (∥ a)", "relative_intensity": 1, "raman_active": false, "kinetic_energy": "S 92%", "motion": "stretches Er–S"}, {"frequency_cm-1": 285, "symmetry": "B1u (∥ c)", "relative_intensity": 0, "raman_active": false, "kinetic_energy": "S 90%", "motion": "stretches Er–S"}, {"frequency_cm-1": 290, "symmetry": "B2g", "relative_intensity": null, "raman_active": true, "kinetic_energy": "S 93%", "motion": "stretches Er–S"}, {"frequency_cm-1": 291, "symmetry": "Ag", "relative_intensity": null, "raman_active": true, "kinetic_energy": "S 99%", "motion": "stretches Er–S"}, {"frequency_cm-1": 300, "symmetry": "B1u (∥ c)", "relative_intensity": 0, "raman_active": false, "kinetic_energy": "S 95%", "motion": "stretches Er–S"}, {"frequency_cm-1": 305, "symmetry": "B3u (∥ a)", "relative_intensity": 0, "raman_active": false, "kinetic_energy": "S 84%", "motion": "stretches Er–S"}, {"frequency_cm-1": 308, "symmetry": "B2g", "relative_intensity": null, "raman_active": true, "kinetic_energy": "S 93%", "motion": "stretches Er–S"}, {"frequency_cm-1": 334, "symmetry": "B3u (∥ a)", "relative_intensity": 0, "raman_active": false, "kinetic_energy": "S 99%", "motion": "stretches Er–S"}, {"frequency_cm-1": 336, "symmetry": "B1u (∥ c)", "relative_intensity": 6, "raman_active": false, "kinetic_energy": "S 96%", "motion": "stretches Er–S"}, {"frequency_cm-1": 342, "symmetry": "Ag", "relative_intensity": null, "raman_active": true, "kinetic_energy": "S 96%", "motion": "stretches Er–S"}, {"frequency_cm-1": 350, "symmetry": "B2g", "relative_intensity": null, "raman_active": true, "kinetic_energy": "S 93%", "motion": "stretches Er–S"}]}, "structure": {"cell": {"a": 11.975, "b": 3.95, "c": 14.222}, "sites": [["Sr", "4c", 0.2412, 0.25, 0.1627], ["Er", "4c", 0.0649, 0.25, 0.3895], ["Er", "4c", 0.0819, 0.25, 0.8999], ["S", "4c", 0.0867, 0.25, 0.5773], ["S", "4c", 0.2941, 0.25, 0.8288], ["S", "4c", 0.3722, 0.25, 0.5276], ["S", "4c", 0.475, 0.25, 0.2841]], "relaxed_in": "r²SCAN", "starting_structure": "a calculated one from the Materials Project"}, "ground_state": {"method": "r²SCAN", "program": "our DFT code", "energy_above_hull_meV_per_atom": 0, "magnetic_order_without_4f_moments": "none"}, "notes_on_the_results": {"notes": ["The Born charges, as means over directions and each element's atoms, are 2.60 for Sr, 3.81 for Er and −2.55 for S. A line's dipole needn't follow from the mean Born charges, since their principal values run from −3.49 to −1.79 for S."]}, "run_times": {"this_property": ["Our DFT code, r²SCAN DFPT Γ-point phonons, permittivity and Born charges with their ground state (28 atoms, 24 k-points, 160-point k-mesh for the field's response in a reduced basis): 30 min on 16 vCPUs (Intel Xeon)."]}}